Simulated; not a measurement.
{"formula": "Sr3CaTa2O9", "space_group": "P2_1/c", "property": "electric field gradients and quadrupole couplings", "method": {"name": "r²SCAN", "program": "dft", "known_error": "In our tests on 74 crystals, 83 quadrupole couplings of various elements lay typically 10% from the measured ones, and within 25% four times in five, though small ones can be far off."}, "notes": ["The gradients are for atoms at rest. Vzz is the tensor's principal value of largest size. A coupling is the size of eQVzz/h, for the isotope's tabulated quadrupole moment Q (Stone, IAEA, INDC(NDS)-0833, 2021). A site's number counts its element's sites in the structure's order.", "Spin–orbit coupling is left out, which can move the gradients at and beside Ta. In our tests it moved some heavy elements' by next to nothing, and Bi's in Bi₂Se₃ by over half.", "The remaining notes are on the crystal's structure and ground state.", "In a wide-gap oxide of Ti, V, Nb, Ta, Mo or W, the gap in r²SCAN is typically 0 to 15% below the measured edge of absorption, by our tests."], "caution": "Some of these results are doubtful; see the notes after them.", "values": {"sites": {"Sr1": {"Vzz_1e21_V_per_m2": -5.32, "asymmetry": 0.67, "isotope": "87Sr", "quadrupole_coupling_size_MHz": 39.2, "highest_NQR_line_MHz": 6.3}, "Sr2": {"Vzz_1e21_V_per_m2": -3.62, "asymmetry": 0.88, "isotope": "87Sr", "quadrupole_coupling_size_MHz": 26.7, "highest_NQR_line_MHz": 4.16}, "Sr3": {"Vzz_1e21_V_per_m2": -4.68, "asymmetry": 0.5, "isotope": "87Sr", "quadrupole_coupling_size_MHz": 34.5, "highest_NQR_line_MHz": 5.64}, "Ca1": {"Vzz_1e21_V_per_m2": -1.4, "asymmetry": 0.65, "isotope": "43Ca", "quadrupole_coupling_size_MHz": 1.38, "highest_NQR_line_MHz": 0.283}, "Ca2": {"Vzz_1e21_V_per_m2": -1.58, "asymmetry": 0.33, "isotope": "43Ca", "quadrupole_coupling_size_MHz": 1.56, "highest_NQR_line_MHz": 0.33}, "Ta1": {"Vzz_1e21_V_per_m2": -6.95, "asymmetry": 0.39, "isotope": "181Ta", "quadrupole_coupling_size_MHz": 532, "highest_NQR_line_MHz": 112}, "Ta2": {"Vzz_1e21_V_per_m2": 6.24, "asymmetry": 0.23, "isotope": "181Ta", "quadrupole_coupling_size_MHz": 478, "highest_NQR_line_MHz": 102}, "O1": {"Vzz_1e21_V_per_m2": -1.21, "asymmetry": 0.81, "Vzz_axis": "at 30° to its shortest bond (to Ta)", "isotope": "17O", "quadrupole_coupling_size_MHz": 0.75, "highest_NQR_line_MHz": 0.205}, "O2": {"Vzz_1e21_V_per_m2": 1.25, "asymmetry": 0.34, "Vzz_axis": "at 76° to its shortest bond (to Ta)", "isotope": "17O", "quadrupole_coupling_size_MHz": 0.771, "highest_NQR_line_MHz": 0.226}, "O3": {"Vzz_1e21_V_per_m2": 0.99, "asymmetry": 0.45, "Vzz_axis": "at 90° to its shortest bond (to Ta)", "isotope": "17O", "quadrupole_coupling_size_MHz": 0.612, "highest_NQR_line_MHz": 0.177}, "O4": {"Vzz_1e21_V_per_m2": 2.18, "asymmetry": 0.18, "Vzz_axis": "towards a neighbouring Ta", "isotope": "17O", "quadrupole_coupling_size_MHz": 1.35, "highest_NQR_line_MHz": 0.402}, "O5": {"Vzz_1e21_V_per_m2": 2.38, "asymmetry": 0.99, "isotope": "17O", "quadrupole_coupling_size_MHz": 1.47, "highest_NQR_line_MHz": 0.39}, "O6": {"Vzz_1e21_V_per_m2": 2.07, "asymmetry": 0.38, "Vzz_axis": "towards a neighbouring Ta", "isotope": "17O", "quadrupole_coupling_size_MHz": 1.28, "highest_NQR_line_MHz": 0.374}, "O7": {"Vzz_1e21_V_per_m2": 1.38, "asymmetry": 0.32, "Vzz_axis": "at 84° to its shortest bond (to Ta)", "isotope": "17O", "quadrupole_coupling_size_MHz": 0.853, "highest_NQR_line_MHz": 0.251}, "O8": {"Vzz_1e21_V_per_m2": 1.28, "asymmetry": 0.88, "Vzz_axis": "at 78° to its shortest bond (to Ta)", "isotope": "17O", "quadrupole_coupling_size_MHz": 0.79, "highest_NQR_line_MHz": 0.213}, "O9": {"Vzz_1e21_V_per_m2": -1.02, "asymmetry": 0.5, "Vzz_axis": "at 31° to its shortest bond (to Ta)", "isotope": "17O", "quadrupole_coupling_size_MHz": 0.633, "highest_NQR_line_MHz": 0.182}}}, "structure": {"cell": {"a": 14.228, "b": 5.806, "c": 9.969, "beta": 90.19}, "sites": [["Sr", "4e", 0.0831, 0.0373, 0.3354], ["Sr", "4e", 0.2522, 0.5313, 0.508], ["Sr", "4e", 0.4114, 0.0327, 0.6672], ["Ca", "2a", 0, 0, 0], ["Ca", "2b", 0.5, 0, 0], ["Ta", "4e", 0.1645, 0.5052, 0.1719], ["Ta", "4e", 0.3348, 0.0037, 0.3388], ["O", "4e", 0.0663, 0.1891, 0.6035], ["O", "4e", 0.093, 0.7225, 0.6342], ["O", "4e", 0.1193, 0.0231, 0.8517], ["O", "4e", 0.2267, 0.5153, 0.9837], ["O", "4e", 0.2509, 0.2184, 0.2186], ["O", "4e", 0.273, 0.7231, 0.2408], ["O", "4e", 0.3797, 0.2277, 0.9304], ["O", "4e", 0.4043, 0.6989, 0.9536], ["O", "4e", 0.4333, 0.0203, 0.2082]], "relaxed_in": "r²SCAN", "starting_structure": "a guess, made by putting other elements into another crystal's structure, and relaxing or resizing it with learned potentials"}, "ground_state": {"method": "r²SCAN", "program": "dft", "energy_above_hull_meV_per_atom": 0, "magnetic_order": "none"}, "notes_on_the_results": {"notes": ["By Löwdin's projections, O4's p orbital along the axis of Vzz holds 1.64 electrons, and the two across it 1.69 each on average; O5's p orbital along the axis of Vzz holds 1.64 electrons, and the two across it 1.69 each on average; O6's p orbital along the axis of Vzz holds 1.64 electrons, and the two across it 1.69 each on average. These counts move charge from anions to cations, so they compare only between sites with like neighbours, and to about 0.03 electron. In our tests an imbalance of under 0.2 electron followed the gradient poorly.", "Where the asymmetry is near 1, Vzz's sign and axis say little."]}, "run_times": {"this_property": ["r²SCAN single point with electric field gradients (60 atoms, 48 k-points): 30 s on 16 vCPUs (AMD EPYC).", "r²SCAN single point (60 atoms, 48 k-points): 63 s on 16 vCPUs (AMD EPYC).", "Together these used 25 vCPU-minutes."]}}